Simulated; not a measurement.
{"formula": "TlAgInBr5", "space_group": "C2/c", "property": "orbital make-up of the electronic states", "method": {"name": "r²SCAN+rVV10, with Löwdin's projections of the states", "program": "our DFT code", "known_error": "In our tests on 61 crystals, our DFT code and VASP agreed within 0.05 eV on a centre and 1 point on a share nine times in ten, but another choice of orbitals often changes a share by 10 to 60% of itself, and typically moves a centre by 0.1 eV, or by 0.3 for an early metal's d and 0.7 for a metal's p."}, "notes": ["Our DFT code projects the states on free atoms' orbitals, made orthogonal by Löwdin's method, and our own script averages over energy, so counts and shares are approximate.", "A shell's centre is the mean energy of the middle 80% of its filled states, over all its element's atoms, and its marks are the means around their 10% and 90% points. Its count includes its share of the bonds, so a formally empty shell has one too.", "Energies are from the valence-band top, and states are counted down to −12 eV, or −17 for Tl 6s, Tl 6p, In 5s, In 5p and Br 4p. A shell may have gaps between its marks, so its centre is a mean and needn't be a level. Weight in a distant band can pull a mark far out, and the centre too.", "The shares of the highest filled and the lowest empty state are means over any states that are degenerate with them. Those within 0.3 eV can differ, since a flatter band nearby can outweigh that state.", "The rest of the states lies in shells that aren't named, such as most elements' outer s, or in no orbital, as between the atoms. Most metals' empty p shells aren't projected on, so their neighbours' counts and shares take in part of that weight.", "These states are calculated without spin–orbit coupling, which would split Br 4p, In 5p and Tl 6p.", "The remaining notes are on the crystal's structure and ground state.", "r²SCAN+rVV10 puts Cu's and Ag's filled d levels too high, so such a compound's gap is typically 1 to 2 eV too narrow, and can close."], "values": {"filled_shells": {"Tl 6s": {"electrons_per_atom": 2.0, "centre_eV": -4.14, "lower_mark_eV": -5.2, "upper_mark_eV": -1.3}, "Tl 6p": {"electrons_per_atom": 0.8, "centre_eV": null, "lower_mark_eV": null, "upper_mark_eV": -1.6}, "Ag 4d": {"electrons_per_atom": 9.9, "centre_eV": -2.29, "lower_mark_eV": -3.6, "upper_mark_eV": -0.8}, "In 5s": {"electrons_per_atom": 0.9, "centre_eV": -6.96, "lower_mark_eV": -15.3, "upper_mark_eV": -5.1}, "In 5p": {"electrons_per_atom": 1.4, "centre_eV": null, "lower_mark_eV": null, "upper_mark_eV": -2.6}, "Br 4p": {"electrons_per_atom": 5.4, "centre_eV": -2.56, "lower_mark_eV": -4.5, "upper_mark_eV": -1.1}}, "shares_within_0.3_eV_of_the_valence_band_top_percent": {"Br 4p": 50, "Ag 4d": 39, "In 5p": 1, "Tl 6p": 1, "the rest": 9}, "shares_within_0.3_eV_of_the_conduction_band_bottom_percent": {"In 5s": 42, "Br 4p": 36, "Tl 6p": 7, "Ag 4d": 1, "In 5p": 1, "Tl 6s": 1, "the rest": 14}, "shares_of_the_highest_filled_state_percent": {"Br 4p": 49, "Ag 4d": 39, "In 5p": 2, "the rest": 10}, "shares_of_the_lowest_empty_state_percent": {"In 5s": 41, "Br 4p": 33, "Ag 4d": 2, "Tl 6s": 2, "the rest": 22}}, "structure": {"cell": {"a": 9.637, "b": 12.671, "c": 9.349, "beta": 110.89}, "sites": [["Tl", "4e", 0, 0.3301, 0.25], ["Ag", "4a", 0, 0, 0], ["In", "4e", 0, 0.665, 0.25], ["Br", "4e", 0, 0.0845, 0.25], ["Br", "8f", 0.1332, 0.2182, 0.6211], ["Br", "8f", 0.1787, 0.4417, 0.9653]], "relaxed_in": "r²SCAN+rVV10", "starting_structure": "a calculated one from the Alexandria database"}, "ground_state": {"method": "r²SCAN+rVV10", "program": "our DFT code", "energy_above_hull_meV_per_atom": 51, "magnetic_order": "none"}, "notes_on_the_results": {"notes": ["Part of Tl 6p lies far down, among the s bands, which pull its lower mark down to −14.9 eV, and can pull its centre too, which comes out at −4.66 eV, so neither is given as a value.", "Part of In 5p lies far down, among the s bands, which pull its lower mark down to −15.4 eV, and can pull its centre too, which comes out at −6.66 eV, so neither is given as a value."]}, "run_times": {"this_property": ["Our DFT code, r²SCAN+rVV10 single point with density of states (16 atoms, 48 k-points, 448-point k-mesh for the density of states): 61 s on 16 vCPUs (Intel Xeon)."]}}